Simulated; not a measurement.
{"formula": "MgBeSi2P4", "space_group": "I-4", "property": "point defect", "of": {"defect": "Mg on Be's site"}, "method": {"name": "HSE06 supercell at one k-point, with the atoms held where r²SCAN left them after a search in PBEsol, and corrected for its size", "program": "VASP 6.6.1, with our DFT code for the band gap and the permittivities, and pydefect 0.10.1 for the correction", "known_error": "This sort of defect wasn't checked systematically, but donors' levels deeper than 0.1 eV were 0.3 eV from measured ones on average, and anion vacancies' 0.5 eV."}, "notes": ["Charges from +2 to −2 were calculated, in a supercell of 48 atoms whose images lie 10.0 Å apart. There, at one mean-value k-point, away from Γ, VASP relaxed 13 defect structures with PBEsol, and then, with r²SCAN, the best at each charge that the defect held. A relaxation stops, often at its first step in the second functional, once it is predicted to gain under 4 meV more in the first or 8 meV in the second, and that gain is counted. One that runs out of steps may have up to 50 meV left. The size correction (after Kumagai and Oba) uses a static permittivity of 10.1 to 10.4 by axis.", "VASP then ran HSE06 on one of the defect's structures and on the perfect cell, with the atoms held. Those are the states that were stable in r²SCAN or might become so, and the hybrid hasn't tested any other charge. The valence-band top is the perfect cell's highest level, moved by r²SCAN's step from its k-point to the true top, and the gap of 2.0 eV is HSE06's by our DFT code.", "An electron that might trap itself beside it wasn't sought. Only the nearest neighbours are listed, so longer bonds may be left out.", "The remaining notes are on the crystal's structure and ground state.", "The gap in r²SCAN is typically 20 to 30% too narrow, by our tests."], "values": {"host_band_gap_eV": 1.98, "stable_charges": [0], "transition_levels": []}, "structure": {"cell": {"a": 5.368, "c": 10.417}, "sites": [["Mg", "2a", 0, 0, 0], ["Be", "2c", 0, 0.5, 0.25], ["Si", "2b", 0, 0, 0.5], ["Si", "2d", 0, 0.5, 0.75], ["P", "8g", 0.2288, 0.2354, 0.3657]], "relaxed_in": "r²SCAN", "starting_structure": "a calculated one from the Open Quantum Materials Database"}, "ground_state": {"method": "r²SCAN", "program": "our DFT code", "energy_above_hull_meV_per_atom": 54, "magnetic_order": "none"}, "notes_on_the_results": {"notes": ["The defect is neutral at every Fermi level, with no level found in the gap. No positive state was found to be stable in the gap. No negative state was found to be stable in the gap.", "Counting from the valence-band top, the study from r²SCAN's energies, in the same gap, has no level in the gap.", "At a charge of 0, it has 4 P at 2.47 Å, where Be had 4 P at 2.23 Å."]}, "run_times": {"this_property": ["Our DFT code, r²SCAN single point (8 atoms, 75 k-points): 4 s on 4 vCPUs (Intel Xeon 6975P-C).", "Our DFT code, HSE06 single point with band energies (8 atoms, 75 k-points, bands at 4 k-points): 44 s on 16 vCPUs (Intel Xeon).", "Our DFT code, r²SCAN single point with band energies (8 atoms, 128 k-points, bands at 4 k-points): 4 s on 4 vCPUs (AMD EPYC 9R45).", "Our DFT code, r²SCAN DFPT Γ-point phonons, permittivity and Born charges with their ground state (8 atoms, 5×5×5 k-mesh, further k-points of its own for the field's response): 52 s on 4 vCPUs (Intel Xeon 6975P-C).", "pydefect, finite-size charge corrections, 14 runs: 2 to 3 s each on 4 vCPUs (AMD EPYC), summing to 39 s.", "Its runs, timed or not, include those on the perfect crystal, and the semilocal search for the defect's structures."]}}